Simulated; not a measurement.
{"formula": "Li3NpPu2Te6", "space_group": "C2/m", "property": "band gap", "method": {"name": "HSE06, without phonons or spin–orbit coupling", "program": "dft", "known_error": "We have no test on such magnets, and in our tests on four magnetic dioxides of actinides HSE06 missed the measured gap by 0.3 eV on average."}, "notes": ["The least direct gap is taken within one spin.", "Spin–orbit coupling, which is left out, splits a partly filled f shell, and may change this gap markedly.", "Coordinates of k are in the reciprocal axes of the conventional cell.", "The remaining notes are on the crystal's structure and ground state.", "A partly filled 5f shell has several states in r²SCAN, and a calculation can end in one that is up to 0.1 eV per atom above the lowest, with another gap and another ranking of the magnetic orders.", "The ground state's moments on neptunium and plutonium are the spins alone, without the orbital moments that spin–orbit coupling brings. The real moments on neptunium and plutonium, and their order, may be quite different, or they may vanish.", "r²SCAN+rVV10 can choose the wrong magnetic order, or give one to a crystal that really has none."], "caution": "The crystal's structure or ground state is in some doubt; see the notes after the results.", "values": {"band_gap_eV": 1.03, "gap_type": "indirect", "valence_top_at": "Γ", "conduction_bottom_at": "zone-boundary point k = (0.5, 0.5, −0.5)", "least_direct_gap_eV": 1.52, "least_direct_gap_at": "Γ", "band_gap_with_spin_orbit_eV": null}, "structure": {"cell": {"a": 7.691, "b": 13.266, "c": 7.446, "beta": 109.97}, "sites": [["Li", "2a", 0, 0, 0], ["Li", "4g", 0, 0.3337, 0], ["Np", "2d", 0, 0.5, 0.5], ["Pu", "4h", 0, 0.1668, 0.5], ["Te", "4i", 0.2514, 0, 0.7585], ["Te", "8j", 0.2475, 0.1668, 0.2402]], "relaxed_in": "r²SCAN+rVV10", "starting_structure": "a calculated one from the Alexandria database"}, "ground_state": {"method": "r²SCAN+rVV10", "program": "dft", "energy_above_hull_meV_per_atom": 7, "band_gap_eV": 0.36, "band_gap_with_spin_orbit_eV": 0.28, "magnetic_order": "ferromagnetic", "kind_of_order_is_decided_in_this_method": false}, "notes_on_the_results": {"notes": ["Both edges belong to the majority spin.", "HSE06 with spin–orbit coupling isn't set up here for magnets. The change that the coupling makes in r²SCAN+rVV10 would leave a gap of 0.94 eV, but what it does to this partly filled shell there needn't hold in HSE06.", "The remaining notes are on the crystal's structure and ground state.", "The magnetic order is undecided, since an order that lay near or below parallel spins in rougher runs has no final run on this structure."]}, "run_times": {"this_property": ["HSE06 single point with band energies, 2 runs (12 atoms, 3×3×3 k-mesh, bands at 9 k-points, spin-polarised): 24 to 86 min each on 16 vCPUs (Intel Xeon).", "PBEsol+U single point, 2 runs (12 atoms, 8 k-points, spin-polarised): 7 s to 2.3 min each on 4 vCPUs (AMD EPYC).", "PBEsol+U search for the lowest filling of the orbitals (12 atoms, 8 k-points, spin-polarised, light settings): 3.0 min on 4 vCPUs (Intel Xeon).", "Together these used 30 vCPU-hours."]}}